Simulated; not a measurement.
{"title": "SiH₃* + H* → SiH₄(g), at two neighbouring top atoms (N–SiH₃ and N–H) on otherwise H-covered InN(000-1)", "sort": "recombinative desorption", "process": "epitaxy on InN from the vapour, or its doping, pretreatment or contamination", "equation": "SiH₃* + H* → SiH₄(g)", "surface": "H-covered InN(000-1): the face that ends in N. Three top atoms in four bear H, except at the reacting site. The site is two neighbouring top atoms (N and N), of which the first bears SiH₃ and the second H. In the equation, * marks a group on the surface.", "series": [{"series": "recombinative desorption, as the crystal changes (reaction: SiH₃* + H* → SiH₄(g); face: (000-1); cover of the other sites: H; at two neighbouring top atoms (N–SiH₃ and N–H), with one top atom in four uncovered)", "what_changes": "the crystal", "here": "InN"}, {"series": "recombinative desorption, as the reaction changes (crystal: InN; face: (000-1); cover of the other sites: H; site: two neighbouring top atoms)", "what_changes": "the reaction", "here": "SiH₃* + H* → SiH₄(g), at two neighbouring top atoms (N–SiH₃ and N–H), with one top atom in four uncovered"}, {"series": "recombinative desorption, as the face changes (reaction: SiH₃* + H* → SiH₄(g); crystal: InN; cover of the other sites: H)", "what_changes": "the face", "here": "(000-1), at two neighbouring top atoms (N–SiH₃ and N–H), with one top atom in four uncovered"}], "method": {"slab": "The slab has 8 atomic layers, and was built at the bulk's r²SCAN+rVV10 lattice constants. Its lowest two layers are held, as is the underside's ending of H on three dangling bonds in four and NH₃ on the fourth. The top's reconstruction and cover were chosen, and weren't tested against others. For this record DFT relaxed all but the 45 held atoms of the slab's 129 (In₄₈SiN₅₁H₂₉), in a periodic cell of 12.25 by 12.25 Å at 120° (1.30 nm²) that is 27.5 Å high.", "dft": "Plane-wave PAW DFT in our DFT code, with a cutoff of 510 eV (around which the plane waves fade out), a 2×2 mesh of k-points shifted from Γ by 0.5 and 0.5 of a step, Gaussian smearing of 0.02 eV and a dipole correction. Each gas is one molecule in a box, at the same cutoff. Structures were converged on r²SCAN+rVV10's own forces, to 0.03 eV/Å unless a doubt says otherwise, by our optimiser, in which a learned potential only chooses the next point. Each energy is then a single point with a search for lower electronic states, magnetic ones included. The values in HSE06-D3(BJ), rev-vdW-DF2 and RPBE are such single points on r²SCAN+rVV10's structures, and not those methods' own minima or saddles. RPBE has no dispersion term, so can put a state that dispersion binds, as it does a large adsorbed molecule, far too high.", "search": "Paths were searched with the potential PET-MAD (PET-MAD-S 1.6, learned from r²SCAN without spin), with D3(BJ) added. From 1 choice of reacting atoms it relaxed 283 poses with the bonds half made, tried to climb from 1 of them to saddles, and drove the bonds from 30 other starts, and found 4 paths, repeats included. 3 of the lowest paths were then tried in DFT. A path, or another reaction altogether, may exist.", "zero_point_terms": "They are harmonic, from the vibrations of 12 atoms at and around the reacting bonds, with all the others held. Each is for r²SCAN+rVV10's own states, and needn't suit a method whose value is between others.", "warnings": "The optimiser's points go through the program's interface for dynamics, which can warn of a trajectory's energy whenever the search jumps to an unrelated structure. A real change of electronic state at a given structure shows against its single point, and is then listed as a doubt."}, "known_errors": ["This sort of step missed our check against measurements. Against 6 measured barriers to the desorption of H₂ from Si, Ge and diamond, and of HCl and HBr from Ge, with zero-point terms added and the lowest of our mechanisms for each, r²SCAN+rVV10 was off by 0.33 eV on average (15% of their mean size), and too high in 4. On the same structures the error was 0.34 eV (15%) in HSE06-D3(BJ), 0.43 eV (19%) in rev-vdW-DF2, 0.49 eV (21%) in RPBE. Of 8 differences over 0.3 eV between those cases, r²SCAN+rVV10 had the right sign in 8, and was off by 0.63 eV (39%) on average. Most of the references rest on desorption peaks with an assumed prefactor, and are uncertain by about 15%. The largest misses, on diamond, are each for one mechanism. ", "In 94 random steps of this kind, a second search with two to four times the tries found a path more than 0.1 eV lower, or one with no barrier, in 6, where barriers averaged 1.0 eV. Six slower ones hadn't ended, and neither search can find a mechanism that wasn't among its routes.", "On our structures, mostly of non-metals, VASP's single points repeated 133 of r²SCAN+rVV10's barriers to 0.008 eV on average (1% of their mean size), and 159 reaction energies to 0.012 eV (1%). A finer k-mesh moved such values by under 0.01 eV on average (under 1%), and by 0.17 eV at most.", "Energies are electronic ones, extrapolated to no smearing, with no zero-point, thermal or entropy terms and no spin–orbit coupling. They hold for this slab and coverage, and the slab's size wasn't varied for this case."], "reacting_bonds": {"where_the_product's_search_began": "the two groups join and leave", "bonds_to_form": ["Si126–H125"], "bonds_to_break": ["N6–Si126", "N3–H125"]}, "outcome": "No path for this step was found, so the barrier is unknown. One search ended thus: “The search hadn't ended after 540 DFT calculations.” The product is the lowest that a separate search with the potential found, relaxed by DFT.", "values": [{"quantity": "barrier", "definition": "No path was found.", "eV": null}, {"quantity": "reaction energy", "definition": "The energy of the products apart less that of the surface before the step. It's negative where the step releases energy. The surface after is the lowest of 2 relaxed forms.", "eV": {"r²SCAN+rVV10": 5.24, "HSE06-D3(BJ)": 5.59, "rev-vdW-DF2": 5.16, "RPBE": 4.51}, "agreement": "The slab's 3 methods with dispersion agree on the sign, and span 0.43 eV, or 8% of r²SCAN+rVV10's value. RPBE, without dispersion, has the same sign as r²SCAN+rVV10.", "zero_point_term_to_add_eV": {"r²SCAN+rVV10": -0.19}}], "states": {"about": "All of these are r²SCAN+rVV10's, unless a key names another method. An atom's number is its place in the cell, and a bonded neighbour is any atom within about 1.3 times the sum of the covalent radii, which at a saddle can be a mere contact. Energies count from the surface before the step, with any arriving gas far away. Stiff vibrations are the harmonic ones above 1300 cm⁻¹, of the atoms around the reacting bonds alone. Atoms' moments are Hirshfeld's. A slab's gap and edges are those of the whole thin slab at its k-points, surface states and underside included, so they aren't the material's own. Those points omit Γ, so they can overstate even the slab's gap, and serve only to compare states. Where a molecule has no bound empty level, its LUMO is a state of its box. The dipole is the whole cell's, and is positive where its positive end is on top.", "in_order": [{"state": "the surface before the step", "is": "a minimum", "energy_eV": 0.0, "lengths_Å": {"Si126–H125": 3.56, "N6–Si126": 1.74, "N3–H125": 1.02}, "stiff_vibrations_per_cm": [2149, 2170, 2180, 3435], "bonded_neighbours_Å": {"N3": "H125 1.02, In17 2.15, In13 2.17, In15 2.17", "N6": "Si126 1.74, In17 2.18, In16 2.21, In20 2.21", "H125": "N3 1.02", "Si126": "H127 1.49, H128 1.49, H129 1.49, N6 1.74"}, "bader_charges_e": {"N3": -1.41, "N6": -1.88, "H125": 0.34, "Si126": 2.88}, "gap_eV": {"r²SCAN+rVV10": 1.36, "HSE06-D3(BJ)": 2.0}, "band_edges_from_the_vacuum_eV": {"r²SCAN+rVV10": {"highest_filled": -4.73, "lowest_empty": -3.37}, "HSE06-D3(BJ)": {"highest_filled": -5.14, "lowest_empty": -3.14}}, "dipole_e_Å": -0.02}, {"state": "the surface after the step", "is": "a minimum", "bonded_neighbours_Å": {"N3": "In17 2.13, In15 2.14, In13 2.14", "N6": "In17 2.13, In20 2.14, In16 2.14"}, "bader_charges_e": {"N3": -1.16, "N6": -1.16}, "moments_muB": {"cell": 2.0, "N3": 0.77, "N6": 0.77}, "gap_eV": {"r²SCAN+rVV10": 0.66, "HSE06-D3(BJ)": 1.41}, "band_edges_from_the_vacuum_eV": {"r²SCAN+rVV10": {"highest_filled": -4.67, "lowest_empty": -4.02}, "HSE06-D3(BJ)": {"highest_filled": -5.01, "lowest_empty": -3.6}}, "dipole_e_Å": 0.02}, {"state": "the leaving gas", "is": "a molecule of SiH₄", "lengths_Å": {"Si126–H125": 1.48}, "stiff_vibrations_per_cm": [2237, 2242, 2242, 2243], "bonded_neighbours_Å": {"H125": "Si126 1.48", "Si126": "H128 1.48, H125 1.48, H127 1.48, H129 1.48"}, "bader_charges_e": {"H125": -0.69, "Si126": 2.77}, "homo_lumo_gap_eV": {"r²SCAN+rVV10": 8.81, "HSE06-D3(BJ)": 9.02}}]}, "structures": {"about": "Positions in Å of the reacting groups and the atoms that hold them, with the vacuum along +z. The slab is periodic in its plane, so two bonded atoms may be printed a cell apart. The minima and saddles are r²SCAN+rVV10's.", "the surface before the step": "N3 1.02 1.77 17.66; N6 4.08 3.54 17.77; In13 2.12 0.00 17.04; In15 -1.06 1.84 17.04; In16 5.07 1.71 17.03; In17 2.04 3.54 16.98; In20 5.06 5.37 17.03; H125 1.05 1.79 18.68; Si126 4.05 3.53 19.50; H127 3.43 4.77 20.05; H128 3.27 2.38 20.04; H129 5.43 3.44 20.07", "the surface after the step": "N3 1.01 1.75 17.44; N6 4.11 3.54 17.44; In13 2.14 -0.02 17.05; In15 -1.10 1.84 17.05; In16 5.08 1.67 17.05; In17 2.03 3.56 16.98; In20 5.08 5.41 17.05"}, "run_times": ["relaxations with the learned potential PET-MAD and D3(BJ) (129 atoms): 41 s on 8 vCPUs (AMD EPYC).", "search for the step's paths with the learned potential PET-MAD and D3(BJ), 2 runs (129 atoms): 6,492 to 8,085 s each on 16 vCPUs (AMD EPYC).", "r²SCAN+rVV10 relaxation in our DFT code, with the learned potential PET-MAD choosing the steps, 10 runs (124 to 129 atoms): 83 to 2,041 s each on 16 vCPUs (AMD EPYC, Intel Xeon).", "r²SCAN+rVV10 single point in our DFT code, with a search for lower electronic states, 12 runs (124 to 129 atoms): 219 to 1,067 s each on 16 vCPUs (AMD EPYC, AMD EPYC 9755, Intel Xeon, Intel Xeon 6975P-C).", "r²SCAN+rVV10 search for saddles and their ends in our DFT code, with the learned potential PET-MAD choosing the steps, 2 runs (129 atoms): 10,211 to 14,284 s each on 16 vCPUs (AMD EPYC).", "search for the lowest product with the learned potential PET-MAD and D3(BJ) (129 atoms): 120 s on 16 vCPUs (AMD EPYC).", "r²SCAN+rVV10 relaxation of a molecule in our DFT code, with the learned potential PET-MAD choosing the steps (5 atoms): 21 s on 8 vCPUs (AMD EPYC).", "r²SCAN+rVV10 single point of a molecule in our DFT code, with a search for lower electronic states (5 atoms): 21 s on 8 vCPUs (AMD EPYC).", "rev-vdW-DF2 single point of a molecule in our DFT code, with a search for lower electronic states (5 atoms): 25 s on 8 vCPUs (Intel Xeon).", "RPBE single point of a molecule in our DFT code, with a search for lower electronic states (5 atoms): 16 s on 8 vCPUs (Intel Xeon).", "HSE06-D3(BJ) single point of a molecule in our DFT code, with a search for lower electronic states (5 atoms): 25 s on 8 vCPUs (Intel Xeon).", "rev-vdW-DF2 single point in our DFT code, with a search for lower electronic states, 4 runs (124 to 129 atoms): 160 to 500 s each on 16 vCPUs (AMD EPYC, AMD EPYC 9755, Intel Xeon).", "RPBE single point in our DFT code, with a search for lower electronic states, 4 runs (124 to 129 atoms): 85 to 522 s each on 16 vCPUs (AMD EPYC, AMD EPYC 9755, Intel Xeon).", "HSE06-D3(BJ) single point in our DFT code, with a search for lower electronic states, 4 runs (124 to 129 atoms): 25 to 33 s each on one H100.", "r²SCAN+rVV10 force constants by finite differences in our DFT code, 4 runs (124 to 129 atoms): 1,487 to 3,156 s each on 16 vCPUs (AMD EPYC, AMD EPYC 9755, Intel Xeon, Intel Xeon 6975P-C).", "r²SCAN+rVV10 force constants by finite differences in our DFT code (5 atoms): 98 s on 8 vCPUs (Intel Xeon)."]}